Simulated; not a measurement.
{"formula": "NiPd6Ag", "space_group": "P4/mmm", "property": "magnetic ground state among collinear orders", "method": {"name": "r²SCAN", "program": "dft", "known_error": "On metals of V to Ni other than oxides and halides in our tests, it told rightly whether a magnet has a net moment or is an antiferromagnet in 82 of 96, made strong magnets' net moments 14% too large on average, and gave moments to 13 of 22 that have no magnetic order. Its competing phases and elements may have used any of our builds. Put on one zero, their energies agreed within 0.13 meV per atom in nine of ten, but about one magnetic run in fifty ended in another state."}, "notes": ["The moments are spins alone, and a site's is that within a sphere whose radius is about 0.4 of its atom's shortest bond.", "A label such as Pd1 counts that element's sites, in the structure's order.", "Moments that are too large can reverse the polarisation's sign, as they do in iron.", "In our tests r²SCAN made most magnetic metals' net moments too large, a few by over half. A weak moment can be several times too large, and even a large one may not be real."], "caution": "Some of these results are doubtful; see the notes after them.", "structure": {"cell": {"a": 3.909, "c": 7.75}, "sites": [["Ni", "1a", 0, 0, 0], ["Pd", "1c", 0.5, 0.5, 0], ["Pd", "1d", 0.5, 0.5, 0.5], ["Pd", "4i", 0, 0.5, 0.2387], ["Ag", "1b", 0, 0, 0.5]], "relaxed_in": "r²SCAN", "starting_structure": "a calculated one from the Alexandria database"}, "values": {"magnetic_order": "ferromagnetic", "kind_of_order_is_decided_in_this_method": true, "net_moment_μB_per_formula_unit": 2.71, "magnetisation_T": 0.27, "site_moments_μB": {"Ni": 1.22, "Pd1": 0.31, "Pd2": 0.21, "Pd3": 0.28}, "spin_polarisation_at_fermi_level_percent": -37, "list_of_orders": [{"order": "parallel spins", "energy_meV_per_magnetic_atom": 0}, {"order": "spins opposed in none of the Ni–Ni pairs at 3.90 Å, none at 3.92 Å and all at 7.76 Å", "energy_meV_per_magnetic_atom": 16.5}, {"order": "spins opposed in none of the Ni–Ni pairs at 3.90 Å, none at 3.92 Å and half at 7.76 Å", "energy_meV_per_magnetic_atom": 18.2}, {"order": "spins opposed in all of the Ni–Ni pairs at 3.90 Å, none at 3.92 Å and all at 7.76 Å", "energy_meV_per_magnetic_atom": 55}]}, "ground_state": {"method": "r²SCAN", "program": "dft", "energy_above_hull_meV_per_atom": 24}, "notes_on_the_results": {"notes": ["By their coarse meshes of k-points, the list's energies can be several meV off.", "The polarisation is averaged over about 0.1 eV, and is negative since it favours the minority spin.", "This is the lowest state found from 11 collinear starts. The list's distances and energies, per Ni, are from rougher runs with fewer k-points, on the structure relaxed from parallel spins. With the two compared states relaxed and with the full k-points, the best other state lies 16.4 meV per Ni higher. The list leaves out further states, from +65 up.", "In its magnetic order, a distortion strains the crystal by up to 0.3% and shifts atoms by up to 0.02 Å, which is averaged out in the structure that is given.", "The search for the ground state has two passes, and its times and messages cover both. That descent is used where it ends clearly lower. The competing phases had no such descent, so a magnetic one may have a lower state too, which would raise the crystal against it. Other runs, those with parallel spins too, may have ended in higher fillings of the orbitals with no warning, so the differences between the magnetic orders can be off either way.", "The filling of the orbitals can lower the symmetry, and so split sites and k-points that would be equivalent. The space group, polarity and names of k-points here are those of the structure with any slight distortion averaged out. To within 0.01 Å, the relaxed atoms themselves have the space group P2/m."]}}